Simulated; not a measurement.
{"formula": "MgGe2O5", "space_group": "P-1", "property": "point defect", "of": {"defect": "Al on Ge's site", "site": ["Ge", "1b", 0, 0, 0.5]}, "method": {"name": "r²SCAN supercell at one k-point, searched from several starting structures in PBEsol, relaxed in VASP, given its energies by single points in our DFT code, corrected for its size, and set against HSE06's band edges", "program": "VASP 6.6.1 for the supercells' structures, with our DFT code for their energies, our DFT code for the band edges and the permittivity, and pydefect 0.10.1 for the correction", "known_error": "Twenty-four acceptors' levels were 0.26 eV from measured ones on average, and mostly too deep, and localised holes were up to 0.8 eV too deep; formation energies were 0.5 eV off for Schottky and Frenkel pairs, nearly all in halides, and a like calculation of neutral oxygen vacancies was 0.8 eV off. All those tests but the oxygen vacancies' had VASP's energies for the supercells, and not our DFT code's. The cells weren't relaxed again in our DFT code, which would usually change the energies only slightly. A capture's relaxation and emission peak are more sensitive to that."}, "notes": ["The remaining notes are on the crystal's structure and ground state.", "The gap in r²SCAN is typically 20 to 30% too narrow, by our tests."], "caution": "Some of these results are doubtful; see the notes after them.", "structure": {"cell": {"a": 5.081, "b": 5.491, "c": 6.727, "alpha": 105.87, "beta": 97.64, "gamma": 111.55}, "sites": [["Mg", "2i", 0.3628, 0.7321, 0.2604], ["Ge", "1a", 0, 0, 0], ["Ge", "1b", 0, 0, 0.5], ["Ge", "2i", 0.3083, 0.678, 0.7593], ["O", "2i", 0.0087, 0.356, 0.1507], ["O", "2i", 0.1215, 0.9542, 0.2504], ["O", "2i", 0.2847, 0.8559, 0.5776], ["O", "2i", 0.3122, 0.359, 0.6218], ["O", "2i", 0.408, 0.1965, 0.0045]], "relaxed_in": "r²SCAN", "starting_structure": "a guess, made by putting other elements into another crystal's structure, and relaxing or resizing it with learned potentials"}, "values": {"host_band_gap_eV": 4.66, "stable_charges": [0, -1], "further_charges_may_be_stable": true, "transition_levels": [{"charges": "0/-1", "above_valence_band_eV": 1.65, "below_conduction_band_eV": 3.01, "kind": "hole localised at the defect"}], "formation_energy_with_fermi_level_at_valence_band_top_eV": {"0": 1.19, "-1": 2.84}, "formation_energy_with_fermi_level_in_mid_gap_eV": 0.51, "growth_for_these_energies": {"favours_the_defect": "most", "chemical_potentials_from_elements_at_0_K_eV": {"Al": -6.67, "Ge": -3.25}, "in_equilibrium_with": ["the phases into which the crystal would decompose, in its place", "O₂ gas at 1000 K and 1 bar", "solid GeO₂ from the Materials Project", "solid Al₂GeO₅ (structure by analogy)"]}, "unpaired_electrons": {"0": 1, "-1": 0}, "capture_of_a_carrier": {"charge_before": 0, "captures": "electron", "zero_phonon_line_eV": 3.01, "relaxation_energy_eV": 1.23, "mean_phonon_energy_meV": 65, "huang_rhys_factor": 18.9, "classical_barrier_to_nonradiative_capture_eV": 0.64, "emission_peak_if_radiative_eV": 1.78, "emission_width_at_300_K_eV": 0.72}}, "ground_state": {"method": "r²SCAN", "program": "our DFT code", "energy_above_hull_meV_per_atom": 33, "magnetic_order": "none"}, "notes_on_the_results": {"notes": ["Charges from +1 to −1 were calculated, in a supercell of 80 atoms whose images lie 9.6 Å apart. There, at one mean-value k-point, away from Γ, VASP relaxed eleven defect structures with PBEsol, and then, with r²SCAN, the best at each charge that the defect held. A relaxation stops, often at its first step in the second functional, once it is predicted to gain under 4 meV more in the first or 8 meV in the second, and that gain is counted. One that runs out of steps may have up to 50 meV left. The size correction (after Kumagai and Oba) uses a static permittivity of 10.5 to 12.9 by axis. Of three sites it is on the one that is lowest at a charge of −1, by 0.18 and 0.18 eV in PBEsol. Its other charges were started only there, and on another site its levels may differ.", "Aligned by the mean electrostatic potential, HSE06's valence-band top lies 0.89 eV below r²SCAN's, and its conduction-band bottom 0.30 eV above r²SCAN's, whose gap is 3.48 eV with the supercell's settings. Unless it is said below, a deep level stays put while those edges move, so its depth changes by that edge's shift.", "The formation energies and levels are from single points in our DFT code with r²SCAN, at the same k-point, on the structures that VASP relaxed: the perfect cell's and the defect's at charges of +1, 0 and −1, and also as the trapped hole distorts it. The elements' energies are our DFT code's too, as the chemical potentials are. The structures, the spins, the orbitals that decide which states count and the relaxation that follows a capture are VASP's. So are r²SCAN's own gap and band edges above, and the energy by which the perfect crystal traps a carrier, which therefore compares only roughly with the energies here.", "At the level (0/−1) the hole is localised on a single O (one with 1 Al, 1 Ge and 1 Mg neighbours). Its energy is taken from the orbital that it empties, in the distorted cell with that orbital filled, since r²SCAN would spread it out, and moves with the valence-band top from r²SCAN to HSE06. It isn't known whether the defect can turn positive, since no starting structure put a second hole into the first one's distortion.", "At a charge of −1, it has 6 O at 1.87 to 1.95 Å, where Ge had 6 O at 1.85 to 1.96 Å. At a charge of 0 the defect has the localised hole. 71% of its orbital is on one O, with 15% on another O nearby. The first O's bond to Ge, of 1.80 Å, lengthens by 0.10 Å, its bond to Al, of 1.87 Å, lengthens by 0.04 Å, and its bond to Mg, of 1.99 Å, lengthens by 0.08 Å.", "These energies put the crystal 33 meV per atom above its competing phases of other formulas, so it is taken as level with them, which narrows the chemical potentials' range or fixes them.", "At a charge of 0 the defect can capture an electron from the conduction-band bottom, which frees 3.01 eV. The atoms then move, by 2.0 amu^½ Å in mass-weighted distance, and give 1.23 eV to phonons, so the emission peaks at 1.78 eV. Of that relaxation, 0.38 eV is the correction for the cell's size, mostly for the ions' polarisation beyond it. The motion and its forces are only those within the cell. By the forces that set off that motion, the phonons' mean energy is 65 meV, and so the Huang–Rhys factor is 19. That makes the band 0.67 eV wide at half its height in the cold, and 0.72 eV at 300 K. The two states' parabolas cross 0.64 eV up, which is the classical barrier to capture without light. Any error in HSE06's gap passes into these energies. Stiff modes rule the phonons' mean energy, so the Huang–Rhys factor is a lower bound. In our tests in GaN, this method's emission peaks were 0.15 to 0.9 eV too low.", "By this method a hole also traps itself in the perfect crystal, by 0.91 eV, so no more than the rest of its depth binds it to the defect.", "With the Fermi level at the valence-band top, the formation energy is 2.29 eV at a charge of +1. By these runs that charge is never stable, and in a larger cell the defect may not keep it.", "O₂ is taken as no richer than at 1000 K and 1 bar, and all else is at 0 K. With the Fermi level less than 1.82 eV below the conduction-band bottom its energy is below zero, so it would form until it had pushed the Fermi level back.", "Only the nearest neighbours are listed, so longer bonds may be left out. HSE06 often makes so wide a gap too narrow, by a few tenths of an eV or, in the widest, by over 2 eV, so levels may lie further from one edge or both than is given, and one just inside the true gap may be missed. The edges' error also passes into the formation energies of charged states, and of those with a shallow or localised carrier.", "The remaining notes are on the crystal's structure and ground state.", "Learned potentials relaxed some other structures of this formula and put them higher, and DFT didn't calculate them, so one may still be lower."]}, "run_times": {"this_property": ["Our DFT code, r²SCAN single point (16 atoms, 60 k-points): 7 s on 4 vCPUs (AMD EPYC).", "Our DFT code, HSE06 single point with band energies (16 atoms, 48 k-points, bands at 1 k-point): 63 s on 16 vCPUs (AMD EPYC).", "Our DFT code, r²SCAN single point with band energies (16 atoms, 120 k-points, bands at 4 k-points): 7 s on 16 vCPUs (AMD EPYC).", "Our DFT code, r²SCAN DFPT Γ-point phonons, permittivity and Born charges with their ground state (16 atoms, 60 k-points, further k-points of its own for the field's response): 37 s on 16 vCPUs (AMD EPYC).", "pydefect, finite-size charge corrections, 17 runs: 2 to 5 s each on 4 vCPUs, summing to 44 s.", "Our DFT code, r²SCAN single point, 5 runs (80 atoms, 1 k-point): from 15 s to 53 s (spin-polarised) on 4 vCPUs (Intel Xeon), summing to 2.7 min.", "Our DFT code, r²SCAN single point with band energies (16 atoms, 120 k-points, bands at 15 k-points): 75 s on 4 vCPUs (Intel Xeon).", "Its runs, timed or not, include those on the perfect crystal, and any on an element, but not those behind its hull of competing phases."]}}